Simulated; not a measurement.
{"formula": "Ra2As6O11", "space_group": "P1", "property": "relaxed structure and formation energy", "method": {"name": "r²SCAN", "program": "dft", "known_error": "On oxides and halides in our tests, it missed measured formation enthalpies by 0.07 eV per atom and volumes by 1% on average."}, "notes": ["A learned potential took the relaxation's first steps, and DFT finished it. No distortion of lower symmetry was looked for, except any that an order of spins or orbitals brings, so the crystal may be unstable against one.", "The values with spin–orbit coupling rest on a further run, with no atom moved. All the others leave it out.", "The hull is built from a list of measured and predicted phases of these elements, in the same method. Most of those were relaxed by a learned potential and then loosely by DFT, which in a few left the potential's cell as it was.", "A label such as Ra1 counts that element's sites, in the structure's order.", "The formation energy is relative to bcc Ra, black As (not its usual form) and O₂ molecules.", "Nearly all the compounds of Ra from which the hull is built are copies of like elements' compounds, so a missing competing phase is likelier than usual.", "Radium has no stable isotope, so this crystal is radioactive.", "The gap in r²SCAN is typically 20 to 30% too narrow, by our tests."], "caution": "Some of these results are doubtful; see the notes after them.", "structure": {"cell": {"a": 5.29, "b": 7.305, "c": 9.191, "alpha": 71.17, "beta": 87.13, "gamma": 83.71}, "sites": [["Ra", "1a", 0, 0, 0], ["Ra", "1a", 0.4625, 0.6145, 0.8572], ["As", "1a", 0.0327, 0.8855, 0.538], ["As", "1a", 0.4869, 0.7135, 0.3434], ["As", "1a", 0.4891, 0.1847, 0.2619], ["As", "1a", 0.505, 0.1652, 0.6968], ["As", "1a", 0.9591, 0.4397, 0.181], ["As", "1a", 0.9798, 0.4239, 0.6089], ["O", "1a", 0.0953, 0.9556, 0.6894], ["O", "1a", 0.2299, 0.282, 0.1297], ["O", "1a", 0.2359, 0.3262, 0.7438], ["O", "1a", 0.2341, 0.6963, 0.2459], ["O", "1a", 0.3541, 0.7749, 0.5113], ["O", "1a", 0.5201, 0.99, 0.8702], ["O", "1a", 0.5575, 0.9622, 0.2222], ["O", "1a", 0.7195, 0.3012, 0.1235], ["O", "1a", 0.7362, 0.3179, 0.7433], ["O", "1a", 0.9189, 0.6472, 0.6521], ["O", "1a", 0.9453, 0.6194, 0.0101]], "relaxed_in": "r²SCAN", "before_relaxation": {"source": "a guess, made by putting other elements into another crystal's structure, with its cell estimated from like compounds, by learned potentials and a fit to DFT's volumes", "space_group": "P1", "cell": {"a": 5.322, "b": 7.201, "c": 9.168, "alpha": 71.26, "beta": 86.68, "gamma": 82.94}, "sites": [["Ra", "1a", 0, 0, 0], ["Ra", "1a", 0.4775, 0.6177, 0.8577], ["As", "1a", 0.0354, 0.8928, 0.5368], ["As", "1a", 0.4902, 0.7066, 0.3415], ["As", "1a", 0.495, 0.1819, 0.264], ["As", "1a", 0.5083, 0.1654, 0.6982], ["As", "1a", 0.9653, 0.4393, 0.1807], ["As", "1a", 0.9856, 0.4222, 0.6046], ["O", "1a", 0.0976, 0.9507, 0.6949], ["O", "1a", 0.2372, 0.2743, 0.1302], ["O", "1a", 0.2369, 0.3299, 0.744], ["O", "1a", 0.2414, 0.7031, 0.2365], ["O", "1a", 0.3532, 0.7747, 0.5077], ["O", "1a", 0.5249, 0.9923, 0.8746], ["O", "1a", 0.5812, 0.9541, 0.2256], ["O", "1a", 0.7237, 0.3003, 0.1242], ["O", "1a", 0.7422, 0.3188, 0.7412], ["O", "1a", 0.9111, 0.6536, 0.6411], ["O", "1a", 0.9515, 0.6186, 0.0071]]}}, "values": {"formation_energy_eV_per_atom": -1.767, "energy_above_hull_meV_per_atom": 0, "cohesive_energy_eV_per_atom": 4.47, "band_gap_eV": 3.82, "gap_is_direct": false, "least_direct_gap_eV": 3.84, "density_g_per_cm3": 5.36, "volume_Å3_per_atom": 17.59, "magnetic_order": "none", "formation_energy_with_spin_orbit_eV_per_atom": -1.764, "band_gap_with_spin_orbit_eV": 3.81, "least_direct_gap_with_spin_orbit_eV": 3.82, "dimensions_of_bonding": 3, "is_polar": true, "nearest_neighbours_Å": {"As–O": 1.68, "Ra–O": 2.8}, "neighbours": {"Ra1": "10 O at 2.80 to 3.09 Å [1 more O at 3.61 Å]", "Ra2": "10 O at 2.83 to 3.18 Å [1 more O at 3.46 Å]", "As1, As2, As3 and As6": "3 O at 1.68 to 1.87 Å [AsO₃ trigonal pyramid]", "As4 and As5": "3 O at 1.69 to 1.90 Å [AsO₃ trigonal pyramid]", "O1": "1 As at 1.69 Å and 2 Ra at 2.99 and 3.02 Å", "O2, O3, O8 and O9": "2 As at 1.79 to 1.90 Å (119 to 122° apart) and 2 Ra at 2.92 to 3.18 Å", "O4": "1 As at 1.68 Å and 1 Ra at 2.83 Å", "O5, O7 and O10": "2 As at 1.77 to 1.87 Å (126 to 129° apart) and 1 Ra at 2.97 to 3.07 Å", "O6 and O11": "1 As at 1.69 Å and 3 Ra at 2.80 to 3.01 Å"}, "lowest_mixture_of_other_formulas": [{"formula": "As2O3", "space_group": "P2_1/c", "share_of_atoms": 0.497, "formation_energy_eV_per_atom": -1.265, "structure_is_from": "the Materials Project"}, {"formula": "Ra3(AsO4)2", "space_group": "R-3m", "share_of_atoms": 0.456, "formation_energy_eV_per_atom": -2.455, "structure_is_by_analogy": true}, {"formula": "As", "share_of_atoms": 0.047}], "energy_above_that_mixture_meV_per_atom": -18}, "notes_on_the_results": {"notes": ["Through its 10 O, Ra1 shares a face with 1 Ra, edges with 3 Ra and 5 As, and corners with 2 Ra and 5 As. Through its 10 O, Ra2 shares a face with 1 Ra, edges with 3 Ra and 6 As, and corners with 2 Ra and 4 As. Through its 3 O, each As shares edges with 0 to 3 Ra, and corners with 1 to 3 Ra and 2 to 3 As (As–O–As 119 to 129°).", "Another structure of this formula, one built by analogy with a form of Ba₂As₆O₁₁, in space group P-1, lies 1 meV per atom below the crystal, which counts as a tie, and has nearly the same volume.", "The relaxed crystal is itself among the listed phases, one built by analogy with a form of Ba₂As₆O₁₁.", "No moments survive from a start with parallel spins.", "The band gap is indirect, from a point near k = (0.38, 0.05, −0.2) to a point near k = (0.28, 0.14, −0.24). At their nearest, the two edges' k-points lie 0.16 Å⁻¹ apart. The least direct gap lies at a point near k = (0.32, 0.11, −0.25). Here k is in the reciprocal axes of the conventional cell."]}, "run_times": {"relaxation_and_ground_state": ["The learned potential PET-MAD, first guess at the structure, which DFT may not use (19 atoms): 14 s on 4 vCPUs (AMD EPYC).", "r²SCAN single point, 2 runs (19 atoms): 46 s (36 k-points, spin-polarised) and 50 s (120 k-points) on 16 vCPUs (Intel Xeon).", "r²SCAN single point (19 atoms, 24 k-points): 39 s on 4 vCPUs (Intel Xeon).", "r²SCAN relaxation (19 atoms, 36 k-points, 9 steps): 2.2 min on 16 vCPUs (Intel Xeon).", "r²SCAN single point with band energies, 3 runs (19 atoms, 36 k-points): from 31 s (bands at 30 k-points) to 71 s (bands at 113 k-points) on 16 vCPUs (Intel Xeon), summing to 2.3 min.", "r²SCAN+SOC single point with band energies (19 atoms, 24 k-points, bands at 15 k-points): 65 s on 16 vCPUs (AMD EPYC).", "Together these used 2.0 vCPU-hours."]}}